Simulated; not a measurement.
{"formula": "TiMnRuGa", "space_group": "F-43m", "property": "plasma frequency and Fermi velocity", "method": {"name": "r²SCAN", "program": "The DFT code and BoltzTraP2 26.3.1", "known_error": "In our tests on 28 metals, its plasma frequencies missed the measured ones by 13% in the median and were mostly too high, most of all in the magnets Fe and FeSn, at 1.7 and 2.6 times the measured."}, "notes": ["BoltzTraP2 interpolated the bands from 765 irreducible k-points. The sums over the Fermi surface are at 300 K, without spin–orbit coupling, averaged over magnetic domains. The plasma frequency is Drude's, unscreened. All electrons are taken to have one mean free path λ, which isn't calculated. Correlations that make electrons heavier are left out.", "These are the figures of the magnetic order that is given, and can change much with that order.", "The remaining notes are on the crystal's structure and ground state.", "r²SCAN can give a metal moments that are too large, or that the real one lacks, and can choose the wrong order."], "caution": "The crystal's structure or ground state is in some doubt; see the notes after the results.", "values": {"plasma_frequency_eV": 1.23, "rms_fermi_velocity_1e5_m_per_s": 1.45, "resistivity_times_mean_free_path_1e-16_ohm_m2": 50.4}, "structure": {"cell": {"a": 6.074}, "sites": [["Ti", "4a", 0, 0, 0], ["Mn", "4c", 0.25, 0.25, 0.25], ["Ru", "4d", 0.75, 0.75, 0.75], ["Ga", "4b", 0.5, 0.5, 0.5]], "relaxed_in": "r²SCAN", "starting_structure": "a calculated one from the Open Quantum Materials Database"}, "ground_state": {"method": "r²SCAN", "program": "dft", "energy_above_hull_meV_per_atom": 49, "magnetic_order": "antiferromagnetic"}, "notes_on_the_results": {"notes": ["On their own k-mesh, these sums have 0.38 states per eV and atom at the Fermi level.", "The remaining notes are on the crystal's structure and ground state.", "In its magnetic order, a distortion shifts atoms by up to 0.02 Å, which is averaged out in the structure that is given."]}, "run_times": {"this_property": ["r²SCAN single point with band energies, 8 runs (16 atoms, 1,024 k-points, spin-polarised): from 48 s (bands at 49 k-points) to 2.6 min (bands at 320 k-points) on 16 vCPUs (AMD EPYC), summing to 15 min.", "BoltzTraP2, band interpolation and Boltzmann transport, 4 runs (16 atoms): from 4 s (16 bands, 264 irreducible k-points) to 12 s (16 bands, 765 irreducible k-points) on 4 vCPUs (AMD EPYC), summing to 29 s.", "Together these used 3.9 vCPU-hours."]}}